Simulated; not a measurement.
{"formula": "CsAmS4", "space_group": "P4/nbm", "property": "relaxed structure and formation energy", "method": {"name": "r²SCAN+rVV10", "program": "dft", "known_error": "On compounds of Pa to Cm in our tests, with or without rVV10, it missed over 50 measured formation enthalpies by 0.07 to 0.08 eV per atom and 147 volumes by 2.2% on average."}, "notes": ["DFT took every step of the relaxation. No distortion of lower symmetry was looked for, except any that an order of spins or orbitals brings, so the crystal may be unstable against one.", "The values with spin–orbit coupling rest on a further run, with no atom moved and the spins started along c. All the others leave it out. With Pa to Cm we haven't tested the coupling's effect on the formation energy against measurement, and it can differ much between functionals and between programs.", "The hull is built from a list of measured and predicted phases of these elements, in the same method. Most of those were relaxed by a learned potential and then loosely by DFT, which in a few left the potential's cell as it was.", "In our tests the cohesive energies of Th to Cm missed by up to 1 eV per atom.", "The density takes Am's mass number as 243.", "The states at the Fermi level are averaged over about 0.1 eV.", "Our list of phases has no other structure of this formula, so none was compared.", "Nearly all the compounds of Am from which the hull is built are copies of like elements' compounds, so a missing competing phase is likelier than usual.", "A partly filled 5f shell has several states in r²SCAN, and a calculation can end in one that is up to 0.1 eV per atom above the lowest, with another gap and another ranking of the magnetic orders. In our tests against measurement, r²SCAN bound trivalent americium too weakly, by about 0.8 eV for each Am atom, and tetravalent by 0.4. So it can make americium divalent where it really isn't.", "The moments on americium are the spins alone, without the orbital moment. In trivalent americium, the usual kind, the orbital moment cancels the spin, so americium may really have no moment.", "Americium has no stable isotope, so this crystal is radioactive.", "r²SCAN puts the filled 5f levels of americium too high and the empty ones too low, which can close a gap, and then makes its magnetic order unreliable.", "Its two gaps alone don't show whether spin–orbit coupling has inverted the bands.", "r²SCAN+rVV10 can give a metal moments that are too large, or that the real one lacks, and can choose the wrong order."], "caution": "Some of these results are doubtful; see the notes after them.", "values": {"formation_energy_eV_per_atom": -1.297, "energy_above_hull_meV_per_atom": 13, "cohesive_energy_eV_per_atom": 3.92, "band_gap_eV": 0.0, "states_at_fermi_level_per_eV_per_atom": 0.48, "unenhanced_sommerfeld_coefficient_mJ_per_K2_per_mol_of_atoms": 1.14, "density_g_per_cm3": 5.39, "volume_Å3_per_atom": 25.91, "magnetic_order": "ferromagnetic", "kind_of_order_is_decided_in_this_method": false, "net_moment_μB_per_formula_unit": 6.0, "formation_energy_with_spin_orbit_eV_per_atom": -1.318, "band_gap_with_spin_orbit_eV": 0.1, "dimensions_of_bonding": 3, "is_polar": false, "nearest_neighbours_Å": {"S–S": 2.09, "Am–S": 2.9, "Cs–S": 3.57}, "neighbours": {"Cs": "8 S at 3.57 Å", "Am": "8 S at 2.90 Å [AmS₈ square antiprism]", "S": "1 S at 2.09 Å, 2 Am at 2.90 Å and 2 Cs at 3.57 Å"}, "lowest_mixture_of_other_formulas": [{"formula": "Cs2S5", "space_group": "P2_12_12_1", "share_of_atoms": 0.583, "formation_energy_eV_per_atom": -0.779, "structure_is_from": "the Materials Project"}, {"formula": "Am3S4", "space_group": "I-43d", "share_of_atoms": 0.275, "formation_energy_eV_per_atom": -2.194, "structure_is_by_analogy": true}, {"formula": "Am10S19", "space_group": "P4_2/n", "share_of_atoms": 0.142, "formation_energy_eV_per_atom": -1.781, "structure_is_by_analogy": true}], "energy_above_that_mixture_meV_per_atom": 13}, "structure": {"origin_choice": 2, "cell": {"a": 5.99, "c": 8.665}, "sites": [["Cs", "2a", 0.25, 0.25, 0], ["Am", "2b", 0.25, 0.25, 0.5], ["S", "8m", 0.1265, 0.8735, 0.3077]], "relaxed_in": "r²SCAN+rVV10", "before_relaxation": {"source": "a guess, made by putting other elements into another crystal's structure, with its cell estimated from like compounds, by learned potentials and a fit to DFT's volumes", "space_group": "P4/nbm", "origin_choice": 2, "cell": {"a": 6.073, "c": 8.7}, "sites": [["Cs", "2a", 0.25, 0.25, 0], ["Am", "2b", 0.25, 0.25, 0.5], ["S", "8m", 0.127, 0.873, 0.3102]]}}, "notes_on_the_results": {"notes": ["Through its 8 S, Am shares edges with 4 Am. That count leaves out Cs.", "The formation energy is relative to bcc Cs, double hcp Am (antiferromagnetic in r²SCAN+rVV10, unlike the real metal) and orthorhombic S₈.", "The relaxed crystal is itself among the listed phases, one built by analogy with a form of CsSmS₄.", "The magnetic order is undecided, since the lowest states are too close to rank with confidence."]}, "run_times": {"relaxation_and_ground_state": ["r²SCAN+rVV10 single point, 6 runs (12 atoms, spin-polarised): from 50 s to 1.7 min (both of those: 64 k-points, light settings) on 4 vCPUs (Intel Xeon), summing to 8.0 min.", "r²SCAN+rVV10 single point, 15 runs (spin-polarised): from 16 s (12 atoms, 192 k-points, light settings) to 62 s (24 atoms, 144 k-points) on 16 vCPUs, summing to 8.6 min.", "r²SCAN+rVV10 relaxation, 2 runs (12 atoms, 108 k-points, spin-polarised): 2.1 min (7 steps) and 2.5 min (9 steps) on 16 vCPUs (Intel Xeon).", "r²SCAN+rVV10 single point with band energies, 2 runs (12 atoms, 288 k-points, spin-polarised): 46 s (bands at 16 k-points) and 61 s (bands at 88 k-points) on 16 vCPUs (Intel Xeon).", "r²SCAN+rVV10 single point with density of states (12 atoms, 64 k-points, 512-point k-mesh for the density of states, spin-polarised): 27 s on 16 vCPUs (Intel Xeon).", "r²SCAN+rVV10+SOC single point with density of states (12 atoms, 64 k-points, 512-point k-mesh for the density of states): 2.9 min on 16 vCPUs (Intel Xeon).", "r²SCAN+rVV10+SOC single point with band energies, 2 runs (12 atoms, 64 k-points): 2.2 min (bands at 20 k-points) and 8.9 min (with a search for the band edges over many further k-points) on 16 vCPUs (Intel Xeon).", "Together these used 8.4 vCPU-hours."]}}